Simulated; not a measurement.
{"material": "amorphous Si₀.₈Hf₀.₂O₂ on Si", "family": "amorphous insulators on silicon, germanium and other cubic channels", "design": {"channel": "Si", "host": "Si", "guest": "Hf", "share": 0.2, "nitrogen": 0}, "what": "one periodic stack of amorphous Si₀.₈Hf₀.₂O₂ and Si(001), with two interfaces", "formula": "Hf8O96Si120", "method": "A stack is periodic, with two abrupt interfaces on Si(001), and has no native oxide, interlayer, hydrogen or fixed charge. The insulator has just enough extra anions to take the electrons of the faces' cut bonds. The insulator was melted and quenched between the faces by the learned potential PET-MAD, with every mass set to 25 u, under restraints that keep the channel whole, its back bonds free of anions, the anions apart and the film unpolarised. Then r²SCAN relaxed it for up to about eight steps at one k-point, with the channel's inner planes held, and lined up the two sides by the potentials at their atoms. The insulator's edges are medians over 6 cells of the glass alone, which PET-MAD quenched and r²SCAN relaxed. They are from PBE0 with 1/ε∞ of exact exchange, in one snapshot of PET-MAD's zero-point and 300 K vibrations. The channel's edges are HSE06's at r²SCAN's lattice, with the valence edge raised as spin–orbit coupling raises r²SCAN's. The code is our DFT code, but for the channel's lattice and spin–orbit shift and the glass's ε∞, which are VASP's.", "check_against_measurements": {"summary": "This method failed its check, against internal photoemission from one group on 12 channels and photoemission from seven groups on silicon. Between channels, a change in the insulator's conduction edge over the channel's valence edge was 0.68 eV off (root mean square), where 0.5 was allowed and predicting no change gives 0.70. A change of insulator was 0.69 eV off for electrons, against 0.64, and 0.87 for holes, against 0.92. Without silica, both were about twice as far off as predicting no change. Against internal photoemission, the conduction edges of insulators other than silica lay 0.5 eV too low on silicon, on average, and 0.5 eV too high on germanium. Barriers for holes were 0.7 eV too high on average, and Al₂O₃'s and HfO₂'s on silicon 0.9 to 2.3 eV too high. Nine of the alloy channels weren't compared, SiGe among them. The channel's gap, which the barrier for electrons subtracts, is unchecked, as are the density, the permittivity and the bonds.", "properties": {}}, "caveats": ["The potential feels no long-range field, and it sets where the ions near the interface end up, and so the interface's dipole. Melting eight pairs again in r²SCAN moved their mean barriers by up to 0.7 eV, and the standard errors leave that out.", "A stack has a gap if r²SCAN gives it over 0.3 eV at its one k-point. The others are averaged in, and the mean is unsound if they are the majority.", "By our own rule, a cell is partly crystallised if its cations' strongest Bragg peak is over half a perfect crystal's. Glassy ones have 0.15 to 0.4 of it, and some lie between.", "The hybrid's gaps of these glasses can miss those of real films by about 2 eV either way. Silica's is 9.9 eV against a measured 8.9 (Afanas'ev and Stesmans, 2000)."], "against_photoemission": "This very pair wasn't compared. In the check's Si₀.₆Hf₀.₄O₂ on Si, the insulator's conduction edge over the channel's valence edge is 0.28 eV above one group's measured value, and the barrier for holes is 1.22 eV above one group's measured value. In the check's SiO₂ on Si, the insulator's conduction edge over the channel's valence edge is 0.11 eV below the median of 3 series of measurements (whose values span 0.2 eV), and the barrier for holes is 1.13 eV above the median of 5 series of measurements (whose values span 0.5 eV). This design may miss by another amount.", "this_stack": {"electron_barrier_ev": 2.21, "hole_barrier_ev": 5.628, "r2scan_gap_at_one_k_point_ev": 1.072}, "mean_of_all_stacks": {"electron_barrier_ev": 2.682, "hole_barrier_ev": 5.157, "percent_with_a_gap": 100.0}, "partly_crystallised": false, "strongest_bragg_peak_of_the_cations": 0.327, "mean_atom_of_the_channel_faces": {"bonds_to_insulator_anions": 2.125, "bonds_to_insulator_cations": 0.0, "bonds_along_the_face": 0.0, "share_with_under_four_bonds": 0.0}, "largest_force_left_ev_angstrom": 0.063, "quench_ps": 13.8, "structure_from_learned_potential": {"lattice_angstrom": [[10.88, 0.0, 0.0], [0.0, 10.88, 0.0], [0.0, 0.0, 32.255]], "sites_fractional": [["Si", 0.0016, 0.0681, 0.4389], ["Si", 0.2386, 0.2298, 0.4231], ["Si", 0.9668, 0.487, 0.419], ["Si", 0.2608, 0.7752, 0.4178], ["Si", 0.4934, 0.9522, 0.4262], ["Si", 0.7648, 0.2744, 0.4131], ["Si", 0.5339, 0.5238, 0.4136], ["Si", 0.7322, 0.7333, 0.4133], ["Si", 0.128, 0.3785, 0.3834], ["Si", 0.3878, 0.1182, 0.386], ["Si", 0.1116, 0.8841, 0.3809], ["Si", 0.3726, 0.6259, 0.3798], ["Si", 0.6268, 0.3786, 0.3722], ["Si", 0.8799, 0.122, 0.3801], ["Si", 0.6224, 0.8731, 0.3751], ["Si", 0.8777, 0.6267, 0.3738], ["Si", 0.0046, 0.2516, 0.3385], ["Si", 0.2517, 1.0, 0.3402], ["Si", 0.0067, 0.7548, 0.3359], ["Si", 0.2488, 0.4996, 0.3385], ["Si", 0.4965, 0.2445, 0.3379], ["Si", 0.7526, 0.0016, 0.3374], ["Si", 0.4955, 0.747, 0.3356], ["Si", 0.7518, 0.5032, 0.3332], ["Si", 0.125, 0.125, 0.2951], ["Si", 0.375, 0.375, 0.2951], ["Si", 0.125, 0.625, 0.2951], ["Si", 0.375, 0.875, 0.2951], ["Si", 0.625, 0.125, 0.2951], ["Si", 0.875, 0.375, 0.2951], ["Si", 0.625, 0.625, 0.2951], ["Si", 0.875, 0.875, 0.2951], ["Si", 0.0, 0.0, 0.253], ["Si", 0.25, 0.25, 0.253], ["Si", 0.0, 0.5, 0.253], ["Si", 0.25, 0.75, 0.253], ["Si", 0.5, 0.0, 0.253], ["Si", 0.75, 0.25, 0.253], ["Si", 0.5, 0.5, 0.253], ["Si", 0.75, 0.75, 0.253], ["Si", 0.125, 0.375, 0.2108], ["Si", 0.375, 0.125, 0.2108], ["Si", 0.125, 0.875, 0.2108], ["Si", 0.375, 0.625, 0.2108], ["Si", 0.625, 0.375, 0.2108], ["Si", 0.875, 0.125, 0.2108], ["Si", 0.625, 0.875, 0.2108], ["Si", 0.875, 0.625, 0.2108], ["Si", 0.0, 0.25, 0.1686], ["Si", 0.25, 0.0, 0.1686], ["Si", 0.0, 0.75, 0.1686], ["Si", 0.25, 0.5, 0.1686], ["Si", 0.5, 0.25, 0.1686], ["Si", 0.75, 0.0, 0.1686], ["Si", 0.5, 0.75, 0.1686], ["Si", 0.75, 0.5, 0.1686], ["Si", 0.125, 0.125, 0.1265], ["Si", 0.375, 0.375, 0.1265], ["Si", 0.125, 0.625, 0.1265], ["Si", 0.375, 0.875, 0.1265], ["Si", 0.625, 0.125, 0.1265], ["Si", 0.875, 0.375, 0.1265], ["Si", 0.625, 0.625, 0.1265], ["Si", 0.875, 0.875, 0.1265], ["Si", 0.0012, 0.9958, 0.0816], ["Si", 0.2476, 0.2502, 0.0846], ["Si", 0.9906, 0.5079, 0.0836], ["Si", 0.2536, 0.7412, 0.0825], ["Si", 0.5005, 1.0, 0.0868], ["Si", 0.7511, 0.2489, 0.0842], ["Si", 0.494, 0.501, 0.0813], ["Si", 0.7549, 0.7453, 0.0832], ["Si", 0.1107, 0.3714, 0.0454], ["Si", 0.3713, 0.1176, 0.0452], ["Si", 0.1177, 0.8516, 0.0406], ["Si", 0.3715, 0.6204, 0.0331], ["Si", 0.6182, 0.3668, 0.0423], ["Si", 0.8755, 0.1269, 0.0398], ["Si", 0.6304, 0.8801, 0.0459], ["Si", 0.8734, 0.6291, 0.0355], ["Si", 0.9618, 0.2862, 0.9986], ["Si", 0.2642, 0.9695, 0.0063], ["Si", 0.0521, 0.7159, 0.9818], ["Si", 0.2119, 0.4892, 0.9965], ["Si", 0.5191, 0.2108, 0.0027], ["Si", 0.7332, 0.0178, 0.0001], ["Si", 0.4905, 0.7908, 0.0013], ["Si", 0.744, 0.4823, 0.998], ["O", 0.2677, 0.5687, 0.7174], ["O", 0.0265, 0.9422, 0.4682], ["O", 0.6561, 0.4225, 0.88], ["O", 0.3814, 0.8883, 0.9895], ["Si", 0.6363, 0.3417, 0.6707], ["Hf", 0.3355, 0.2708, 0.9153], ["Si", 0.4305, 0.46, 0.791], ["Si", 0.6543, 0.6503, 0.5568], ["O", 0.7089, 0.294, 0.7105], ["O", 0.1354, 0.1228, 0.4284], ["O", 0.6779, 0.2669, 0.6295], ["Si", 0.1368, 0.7492, 0.7848], ["O", 0.5782, 0.9342, 0.4689], ["O", 0.5769, 0.6546, 0.5998], ["O", 0.0113, 0.3, 0.871], ["O", 0.9785, 0.578, 0.459], ["Si", 0.5389, 0.553, 0.6347], ["Si", 0.6932, 0.8783, 0.4954], ["O", 0.9478, 0.8046, 0.5259], ["O", 0.7979, 0.9681, 0.9575], ["O", 0.9837, 0.5459, 0.8918], ["O", 0.8875, 0.1412, 0.6334], ["O", 0.1321, 0.108, 0.7348], ["O", 0.8073, 0.2159, 0.8347], ["O", 0.2448, 0.4052, 0.877], ["Si", 0.3768, 0.8528, 0.7651], ["O", 0.2151, 0.1421, 0.8997], ["O", 0.2184, 0.8978, 0.892], ["O", 0.4896, 0.3084, 0.6754], ["O", 0.0662, 0.7542, 0.8274], ["Hf", 0.6075, 0.2795, 0.8475], ["O", 0.4992, 0.4536, 0.4564], ["O", 0.206, 0.4846, 0.49], ["O", 0.069, 0.7061, 0.6116], ["O", 0.8594, 0.9642, 0.8186], ["O", 0.0932, 0.8517, 0.7505], ["O", 0.1903, 0.6732, 0.5424], ["O", 0.2791, 0.2658, 0.4705], ["O", 0.6048, 0.6629, 0.8925], ["O", 0.9441, 0.1419, 0.4795], ["O", 0.7766, 0.9891, 0.5129], ["O", 0.7489, 0.0575, 0.6892], ["Hf", 0.0413, 0.8787, 0.6272], ["O", 0.9138, 0.4318, 0.8101], ["O", 0.2398, 0.4047, 0.9545], ["O", 0.4722, 0.191, 0.6018], ["O", 0.4557, 0.9274, 0.7998], ["Si", 0.8039, 0.8332, 0.8386], ["O", 0.1757, 0.755, 0.9537], ["O", 0.0038, 0.5321, 0.5529], ["O", 0.2911, 0.4159, 0.7797], ["O", 0.6644, 0.84, 0.8207], ["O", 0.788, 0.597, 0.5674], ["Si", 0.9288, 0.2403, 0.5996], ["O", 0.9452, 0.7752, 0.9518], ["O", 0.1965, 0.0238, 0.9655], ["O", 0.4092, 0.5437, 0.8323], ["Si", 0.6186, 0.1712, 0.5959], ["O", 0.8219, 0.8523, 0.8877], ["O", 0.4537, 0.6151, 0.6698], ["O", 0.1326, 0.9372, 0.6762], ["O", 0.5276, 0.3512, 0.7998], ["O", 0.7531, 0.1171, 0.7643], ["Si", 0.7875, 0.1703, 0.7193], ["O", 0.6333, 0.6298, 0.4283], ["O", 0.9286, 0.2129, 0.7167], ["O", 0.7003, 0.2191, 0.4543], ["Si", 0.2695, 0.3592, 0.5088], ["Si", 0.7903, 0.0303, 0.6419], ["Hf", 0.9828, 0.7564, 0.4714], ["O", 0.8684, 0.3768, 0.4277], ["Hf", 0.9742, 0.5924, 0.8341], ["O", 0.4685, 0.4422, 0.6099], ["O", 0.7848, 0.7988, 0.4589], ["O", 0.6539, 0.2034, 0.549], ["Si", 0.1838, 0.3458, 0.5972], ["O", 0.8281, 0.3995, 0.5167], ["O", 0.1891, 0.72, 0.4629], ["Si", 0.5341, 0.7812, 0.9125], ["O", 0.0693, 0.9717, 0.5767], ["O", 0.1076, 0.3671, 0.7344], ["O", 0.0865, 0.5627, 0.9758], ["O", 0.1075, 0.5939, 0.7745], ["O", 0.0268, 0.2714, 0.954], ["O", 0.6563, 0.7795, 0.5308], ["O", 0.1998, 0.3039, 0.5485], ["O", 0.4416, 0.7599, 0.7324], ["Si", 0.5606, 0.934, 0.8348], ["Si", 0.4276, 0.3086, 0.6293], ["O", 0.3066, 0.9531, 0.737], ["O", 0.3709, 0.8667, 0.4341], ["Si", 0.1567, 0.0152, 0.9173], ["Hf", 0.0748, 0.4068, 0.9156], ["Si", 0.2484, 0.7631, 0.911], ["O", 0.0656, 0.2741, 0.6126], ["O", 0.0128, 0.2171, 0.7932], ["Si", 0.7754, 0.083, 0.8114], ["O", 0.4831, 0.5331, 0.7508], ["Hf", 0.7858, 0.2259, 0.5086], ["Si", 0.1625, 0.9646, 0.7243], ["O", 0.4435, 0.4922, 0.9098], ["O", 0.864, 0.9034, 0.6357], ["Si", 0.4114, 0.6198, 0.7176], ["O", 0.6248, 0.1141, 0.9858], ["O", 0.9133, 0.167, 0.5554], ["O", 0.6335, 0.0717, 0.8322], ["O", 0.8503, 0.3821, 0.9847], ["Si", 0.8972, 0.8982, 0.9288], ["O", 0.6604, 0.5159, 0.956], ["O", 0.5318, 0.903, 0.8826], ["O", 0.187, 0.4943, 0.5998], ["Si", 0.8676, 0.4749, 0.5577], ["Si", 0.0506, 0.2291, 0.7447], ["Si", 0.5954, 0.5227, 0.911], ["O", 0.4037, 0.4009, 0.5254], ["Si", 0.9419, 0.2977, 0.8282], ["Si", 0.1088, 0.6043, 0.5786], ["O", 0.4629, 0.2284, 0.8746], ["Si", 0.1905, 0.4834, 0.7505], ["O", 0.5818, 0.7924, 0.9595], ["O", 0.2833, 0.7632, 0.79], ["O", 0.234, 0.6377, 0.8822], ["Si", 0.2452, 0.6259, 0.4993], ["O", 0.6754, 0.0381, 0.6095], ["O", 0.5996, 0.5476, 0.5255], ["O", 0.3929, 0.6329, 0.4972], ["Hf", 0.9615, 0.9943, 0.5281], ["O", 0.8354, 0.6973, 0.8234], ["O", 0.0081, 0.991, 0.9149], ["O", 0.4475, 0.2527, 0.9614], ["O", 0.2826, 0.2974, 0.6301], ["O", 0.8637, 0.3743, 0.595], ["O", 0.6525, 0.487, 0.6598], ["Si", 0.3343, 0.5272, 0.8756], ["O", 0.3929, 0.7473, 0.9183], ["Si", 0.478, 0.5089, 0.5022]]}, "structure_after_r2scan": {"lattice_angstrom": [[10.88, 0.0, 0.0], [0.0, 10.88, 0.0], [0.0, 0.0, 32.255]], "sites_fractional": [["Si", 0.9972, 0.0804, 0.4398], ["Si", 0.2373, 0.2351, 0.4244], ["Si", 0.9643, 0.4902, 0.4199], ["Si", 0.2615, 0.778, 0.4187], ["Si", 0.4898, 0.9549, 0.4266], ["Si", 0.7624, 0.2809, 0.4146], ["Si", 0.5323, 0.5275, 0.4151], ["Si", 0.7284, 0.735, 0.414], ["Si", 0.1261, 0.3819, 0.3843], ["Si", 0.3855, 0.1213, 0.3871], ["Si", 0.1095, 0.8813, 0.3815], ["Si", 0.3713, 0.6276, 0.3812], ["Si", 0.6238, 0.3821, 0.3735], ["Si", 0.8762, 0.1294, 0.3813], ["Si", 0.62, 0.8754, 0.3758], ["Si", 0.8758, 0.6285, 0.3744], ["Si", 0.0046, 0.2532, 0.3389], ["Si", 0.2511, 0.9999, 0.3406], ["Si", 0.0067, 0.7532, 0.3358], ["Si", 0.2489, 0.5003, 0.3387], ["Si", 0.4964, 0.2451, 0.3382], ["Si", 0.7535, 0.0027, 0.338], ["Si", 0.4956, 0.7469, 0.3359], ["Si", 0.7507, 0.5032, 0.3336], ["Si", 0.125, 0.125, 0.2951], ["Si", 0.375, 0.375, 0.2951], ["Si", 0.125, 0.625, 0.2951], ["Si", 0.375, 0.875, 0.2951], ["Si", 0.625, 0.125, 0.2951], ["Si", 0.875, 0.375, 0.2951], ["Si", 0.625, 0.625, 0.2951], ["Si", 0.875, 0.875, 0.2951], ["Si", 0.0, 0.0, 0.253], ["Si", 0.25, 0.25, 0.253], ["Si", 0.0, 0.5, 0.253], ["Si", 0.25, 0.75, 0.253], ["Si", 0.5, 0.0, 0.253], ["Si", 0.75, 0.25, 0.253], ["Si", 0.5, 0.5, 0.253], ["Si", 0.75, 0.75, 0.253], ["Si", 0.125, 0.375, 0.2108], ["Si", 0.375, 0.125, 0.2108], ["Si", 0.125, 0.875, 0.2108], ["Si", 0.375, 0.625, 0.2108], ["Si", 0.625, 0.375, 0.2108], ["Si", 0.875, 0.125, 0.2108], ["Si", 0.625, 0.875, 0.2108], ["Si", 0.875, 0.625, 0.2108], ["Si", 0.0, 0.25, 0.1686], ["Si", 0.25, 0.0, 0.1686], ["Si", 0.0, 0.75, 0.1686], ["Si", 0.25, 0.5, 0.1686], ["Si", 0.5, 0.25, 0.1686], ["Si", 0.75, 0.0, 0.1686], ["Si", 0.5, 0.75, 0.1686], ["Si", 0.75, 0.5, 0.1686], ["Si", 0.125, 0.125, 0.1265], ["Si", 0.375, 0.375, 0.1265], ["Si", 0.125, 0.625, 0.1265], ["Si", 0.375, 0.875, 0.1265], ["Si", 0.625, 0.125, 0.1265], ["Si", 0.875, 0.375, 0.1265], ["Si", 0.625, 0.625, 0.1265], ["Si", 0.875, 0.875, 0.1265], ["Si", 0.0016, 0.9964, 0.0825], ["Si", 0.2468, 0.2518, 0.0856], ["Si", 0.9897, 0.5098, 0.0839], ["Si", 0.2535, 0.7426, 0.0832], ["Si", 0.5, 0.0012, 0.0875], ["Si", 0.7512, 0.2501, 0.0849], ["Si", 0.4938, 0.5021, 0.0822], ["Si", 0.7563, 0.7457, 0.0836], ["Si", 0.114, 0.3754, 0.0464], ["Si", 0.372, 0.1225, 0.0465], ["Si", 0.1203, 0.8564, 0.0418], ["Si", 0.3737, 0.6237, 0.0338], ["Si", 0.619, 0.3703, 0.0437], ["Si", 0.8791, 0.1305, 0.041], ["Si", 0.6336, 0.8831, 0.0475], ["Si", 0.8762, 0.6342, 0.0346], ["Si", 0.9654, 0.2916, 0.0007], ["Si", 0.2668, 0.9741, 0.0089], ["Si", 0.0493, 0.7215, 0.9854], ["Si", 0.2144, 0.4961, 0.9985], ["Si", 0.5211, 0.215, 0.0053], ["Si", 0.7348, 0.0226, 0.0026], ["Si", 0.4922, 0.7952, 0.0037], ["Si", 0.746, 0.4854, 0.0006], ["O", 0.2699, 0.5809, 0.72], ["O", 0.0194, 0.9525, 0.4677], ["O", 0.6619, 0.4322, 0.8815], ["O", 0.3843, 0.8938, 0.9919], ["Si", 0.6337, 0.3549, 0.671], ["Hf", 0.3432, 0.2793, 0.9172], ["Si", 0.435, 0.4718, 0.7927], ["Si", 0.6508, 0.6581, 0.558], ["O", 0.7061, 0.3059, 0.7108], ["O", 0.1349, 0.1289, 0.4325], ["O", 0.674, 0.2819, 0.6295], ["Si", 0.1365, 0.7584, 0.7868], ["O", 0.5746, 0.9395, 0.47], ["O", 0.5743, 0.6694, 0.6014], ["O", 0.0198, 0.3058, 0.8726], ["O", 0.9789, 0.5838, 0.4594], ["Si", 0.5364, 0.5679, 0.636], ["Si", 0.6907, 0.8825, 0.4952], ["O", 0.9532, 0.8082, 0.5233], ["O", 0.8004, 0.9734, 0.96], ["O", 0.9888, 0.5522, 0.8931], ["O", 0.8794, 0.1535, 0.6356], ["O", 0.1258, 0.1142, 0.7344], ["O", 0.815, 0.2202, 0.8378], ["O", 0.2516, 0.4128, 0.8787], ["Si", 0.3754, 0.865, 0.7677], ["O", 0.2222, 0.1498, 0.9032], ["O", 0.2185, 0.9045, 0.8955], ["O", 0.4871, 0.3228, 0.6766], ["O", 0.0643, 0.7627, 0.8292], ["Hf", 0.6154, 0.2902, 0.8486], ["O", 0.4981, 0.4576, 0.4584], ["O", 0.2018, 0.4914, 0.4924], ["O", 0.0615, 0.7135, 0.6126], ["O", 0.8593, 0.9695, 0.8181], ["O", 0.0927, 0.8593, 0.7522], ["O", 0.1931, 0.6776, 0.5453], ["O", 0.2776, 0.273, 0.4719], ["O", 0.6089, 0.6721, 0.8948], ["O", 0.9404, 0.1514, 0.4815], ["O", 0.7739, 0.9915, 0.5144], ["O", 0.7497, 0.0674, 0.6925], ["Hf", 0.0346, 0.8853, 0.6281], ["O", 0.9151, 0.4371, 0.8128], ["O", 0.2455, 0.4132, 0.9563], ["O", 0.4676, 0.2049, 0.6037], ["O", 0.4563, 0.938, 0.8024], ["Si", 0.8046, 0.8407, 0.8403], ["O", 0.1796, 0.7571, 0.9573], ["O", 0.9973, 0.5449, 0.5522], ["O", 0.2954, 0.4271, 0.7819], ["O", 0.6643, 0.8462, 0.8229], ["O", 0.7815, 0.6016, 0.5709], ["Si", 0.927, 0.2456, 0.6002], ["O", 0.9514, 0.7847, 0.9521], ["O", 0.196, 0.0287, 0.9686], ["O", 0.4139, 0.5547, 0.8343], ["Si", 0.6136, 0.1821, 0.5974], ["O", 0.8242, 0.8669, 0.8889], ["O", 0.4546, 0.6315, 0.6718], ["O", 0.1311, 0.9401, 0.677], ["O", 0.5324, 0.3637, 0.8019], ["O", 0.7536, 0.1366, 0.7668], ["Si", 0.7864, 0.1845, 0.7207], ["O", 0.6317, 0.6322, 0.4314], ["O", 0.9264, 0.2311, 0.7191], ["O", 0.6964, 0.225, 0.4558], ["Si", 0.2669, 0.3661, 0.5101], ["Si", 0.7854, 0.0407, 0.6443], ["Hf", 0.982, 0.7644, 0.4676], ["O", 0.8666, 0.3807, 0.4316], ["Hf", 0.9753, 0.5987, 0.836], ["O", 0.4621, 0.4581, 0.6121], ["O", 0.7807, 0.8036, 0.4595], ["O", 0.6504, 0.2077, 0.5505], ["Si", 0.1779, 0.3513, 0.5987], ["O", 0.8202, 0.4062, 0.519], ["O", 0.1876, 0.7268, 0.4645], ["Si", 0.5364, 0.7897, 0.9146], ["O", 0.0588, 0.9774, 0.5783], ["O", 0.1128, 0.3756, 0.7365], ["O", 0.0881, 0.567, 0.9782], ["O", 0.1108, 0.6017, 0.7771], ["O", 0.0305, 0.2803, 0.9557], ["O", 0.6545, 0.7857, 0.5317], ["O", 0.1978, 0.3109, 0.5503], ["O", 0.4411, 0.7719, 0.7356], ["Si", 0.5629, 0.9429, 0.8369], ["Si", 0.4229, 0.3231, 0.6307], ["O", 0.3032, 0.9639, 0.7396], ["O", 0.368, 0.8704, 0.4372], ["Si", 0.1591, 0.0238, 0.9202], ["Hf", 0.081, 0.4144, 0.9177], ["Si", 0.2497, 0.7696, 0.9144], ["O", 0.0658, 0.2692, 0.614], ["O", 0.0189, 0.225, 0.7946], ["Si", 0.7783, 0.0912, 0.8127], ["O", 0.4859, 0.5462, 0.7526], ["Hf", 0.7818, 0.2326, 0.5094], ["Si", 0.1602, 0.9711, 0.7249], ["O", 0.4485, 0.5007, 0.9118], ["O", 0.8588, 0.9133, 0.639], ["Si", 0.4132, 0.6327, 0.7195], ["O", 0.6262, 0.1184, 0.9882], ["O", 0.9068, 0.1715, 0.557], ["O", 0.6375, 0.0794, 0.8341], ["O", 0.8519, 0.385, 0.9872], ["Si", 0.9006, 0.908, 0.9304], ["O", 0.6637, 0.5213, 0.9581], ["O", 0.5358, 0.9128, 0.885], ["O", 0.1711, 0.4994, 0.6026], ["Si", 0.8641, 0.483, 0.5589], ["Si", 0.0516, 0.2386, 0.7456], ["Si", 0.6006, 0.5315, 0.9129], ["O", 0.4001, 0.4081, 0.5277], ["Si", 0.9482, 0.3032, 0.8302], ["Si", 0.1021, 0.6122, 0.5792], ["O", 0.4747, 0.2394, 0.8773], ["Si", 0.1943, 0.4927, 0.7524], ["O", 0.5828, 0.7994, 0.9618], ["O", 0.2821, 0.7765, 0.7933], ["O", 0.2372, 0.6448, 0.8846], ["Si", 0.2424, 0.6328, 0.5008], ["O", 0.6657, 0.0499, 0.6142], ["O", 0.5938, 0.5526, 0.5287], ["O", 0.3903, 0.6389, 0.4988], ["Hf", 0.9578, 0.9987, 0.5272], ["O", 0.8346, 0.7023, 0.8275], ["O", 0.0099, 0.0039, 0.9172], ["O", 0.45, 0.2601, 0.964], ["O", 0.2783, 0.3116, 0.6327], ["O", 0.8702, 0.3836, 0.5967], ["O", 0.6492, 0.5008, 0.6612], ["Si", 0.3389, 0.5359, 0.8775], ["O", 0.3954, 0.7555, 0.9199], ["Si", 0.4747, 0.5146, 0.5036]]}, "definitions": "The barrier for holes is the channel's valence edge less the insulator's, and that for electrons is the insulator's conduction edge less the channel's. By our own rule, the glass's valence edge passes over one filled level for every 20 anions, which in oxides usually puts it 0.2 to 0.7 eV under the highest, and with nitrogen can put it further. Its conduction edge passes over up to as many empty levels that are spread over fewer than ten atoms.", "run_times": ["r²SCAN and HSE06 on the channel's crystal in our DFT code (8 atoms): 26 s on 16 vCPUs (Intel Xeon).", "melt, quench and vibrations of the glass with PET-MAD, 6 runs (105 atoms): 878 to 936 s each on 4 vCPUs (Intel Xeon).", "r²SCAN relaxation of the glass in our DFT code, 6 runs (105 atoms): 92 to 231 s each on 16 vCPUs (AMD EPYC, Intel Xeon).", "levels of the glass in our DFT code, once with HSE06 and twice with dielectric-dependent PBE0, 6 runs (105 atoms): 227 to 608 s each on 16 vCPUs (AMD EPYC, Intel Xeon).", "melt and quench of the insulator on the channel with PET-MAD, 10 runs (224 atoms): 897 to 1,647 s each on 16 vCPUs (AMD EPYC).", "r²SCAN relaxation of the stack in our DFT code, 10 runs (224 atoms): 97 to 243 s each on 16 vCPUs (AMD EPYC, Intel Xeon)."]}